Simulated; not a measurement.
{"formula": "Y3BS2", "space_group": "Fddd", "property": "Bader charges", "method": {"name": "r²SCAN, with Bader's analysis of the density", "program": "our DFT code", "known_error": "In our tests on over 100 crystals, our DFT code's and VASP's mean charges of an element differed by 0.01 e in the median, and by about 0.3 e at most, in perchlorates, where our DFT code's match a calculation with all the electrons."}, "notes": ["A Bader charge is not an oxidation state: in a salt it's usually smaller, and in an alloy it also counts how the atoms share the space.", "Our own script averages the atoms' charges, and gives any maximum of the density on a bond between two like atoms of a non-metal or metalloid to those atoms.", "Electrons between the atoms, as in an electride, count as an atom's unless the density has a maximum there."], "caution": "The crystal's structure or ground state is in some doubt; see the notes after the results.", "values": {"mean_charges_e": {"Y": 1.79, "B": -2.33, "S": -1.52}, "mean_basin_volumes_Å3": {"Y": 15.1, "B": 25.1, "S": 27.4}}, "structure": {"origin_choice": 2, "cell": {"a": 7.834, "b": 11.02, "c": 23.212}, "sites": [["Y", "16e", 0.351, 0.125, 0.125], ["Y", "32h", 0.1142, 0.3633, 0.2128], ["B", "16g", 0.125, 0.125, 0.0413], ["S", "16g", 0.125, 0.125, 0.3778], ["S", "16g", 0.125, 0.125, 0.5445]], "relaxed_in": "r²SCAN", "starting_structure": "a calculated one from the Alexandria database"}, "ground_state": {"method": "r²SCAN", "program": "our DFT code", "energy_above_hull_meV_per_atom": 23, "magnetic_order": "none"}, "notes_on_the_results": {"notes": ["The remaining notes are on the crystal's structure and ground state.", "The ground state's bands, in r²SCAN, touch or overlap only slightly, and that functional can close a real gap."]}, "run_times": {"this_property": ["Our DFT code, r²SCAN single point with Bader charges (24 atoms, 189 k-points): 21 s on 16 vCPUs (AMD EPYC)."]}}